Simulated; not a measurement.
{"material": "amorphous Al₆₉Y₂₅Si₆ oxide", "family": "silicate glasses and oxynitrides", "design": {"base": "Al", "second": "Y", "second_percent": 25, "third": "Si", "third_percent": 6, "fourth": null, "fourth_percent": 0, "nitrogen": 0}, "nominal_atomic_percent": {"Al": 27.27, "O": 60.47, "Si": 2.37, "Y": 9.88}, "method": "One cell of this glass, which learned potentials quenched from the melt and DFT then relaxed. One cell's values scatter about the glass's. Springs kept the hot anions from pairing. So fast a quench leaves more disorder than a real glass has, and the composition may really crystallise or unmix. VASP then calculated the cells in r²SCAN+rVV10 at one k-point, without spin. A cell counts as relaxed if no force is over 0.15 eV/Å. A learned potential proposes how the ions follow a strain or a field, and directions in which it slides are pinned. That can leave one cell's modulus a fifth too high. The moduli are Voigt's averages, an upper bound. Neighbours are counted within 1.32 times the cation's usual distance to its three nearest anions, and their means are over the cations. The mean bond length averages each kind of bond's median. The formation energy is from the elements' crystals and molecules, whose runs had their own cutoff and k-meshes, with no correction. The electrons' responses are plain r²SCAN's. The spectrum is of independent electrons on a finer mesh, with the empty bands raised by HSE06's shift. Tauc's line is fitted where α is 30,000 to 200,000 per cm, and no gap is given where it ends well below the cells' lowest transitions. The index is at 633 nm, from ε∞ in a finite field, with that spectrum's dispersion.", "check_against_measurements": {"summary": "Against measurements on dense films and bulk glasses of oxides and oxynitrides, this method's mean error, and its root-mean-square error in a change, were: density 1% low and 5% (45 cases); Young's modulus 18% low and 21% (29 cases); index 1% high and 3% (34 cases); dielectric constant κ 3% low and 37% (76 cases); Tauc gap 13% low and 23% (31 cases, and 1 with no value). Over amorphous materials of all sorts, they were 1% high and 2% for 50 bond lengths, and 1% high and 13% for 53 coordination numbers. No formation energy or thermal conductivity was compared.", "properties": {"density": {"bar": "met", "least_change_taken_as_resolved": "12%"}, "Young's modulus": {"bar": "missed, with an error in a change of 21% (23% among films), against a bar of 11% and 64% for predicting no change", "least_change_taken_as_resolved": "26%"}, "refractive index": {"bar": "missed, with an error in a change of 4.1% among films, against a bar of 3.5% and 19% for predicting no change", "least_change_taken_as_resolved": "7%"}, "dielectric constant κ": {"bar": "missed, with an error in a change of 37% (45% among films), against a bar of 15% and 90% for predicting no change", "least_change_taken_as_resolved": "45%"}, "Tauc gap": {"bar": "missed, with an error in a change of 23%, against a bar of 9% and 39% for predicting no change", "least_change_taken_as_resolved": "26%"}, "mean bond length": {"bar": "missed, with an error in a change of 2.7% among films, against a bar of 2% and 22% for predicting no change", "least_change_taken_as_resolved": "4%"}, "mean coordination number": {"bar": "missed, with an error in a change of 13% (15% among films), against a bar of 10% and 69% for predicting no change", "least_change_taken_as_resolved": "17%"}}}, "atoms_in_the_cell": {"Al": 28, "O": 63, "Si": 3, "Y": 10}, "density_g_per_cm3": 3.721, "youngs_modulus_gpa": 123.904, "mean_coordination": 5.049, "mean_bond_length_angstrom": 1.967, "formation_energy_ev_per_atom": -3.369, "static_dielectric_constant": 10.336, "refractive_index": 1.751, "tauc_gap_ev": 5.744, "bulk_modulus_gpa": 104.388, "shear_modulus_gpa": 47.576, "electronic_dielectric_constant": 3.013, "hse06_gap_between_levels_at_gamma_ev": 5.53, "failures": [], "structure_from_the_learned_potential": {"cubic_cell_side_angstrom": 10.678, "positions_angstrom": {"Al": [[5.038, 7.067, 4.918], [8.482, 3.685, 6.729], [7.506, 3.951, 1.101], [8.707, 8.697, 8.34], [0.804, 3.55, 7.748], [10.392, 2.903, 0.287], [6.797, 9.228, 10.361], [2.962, 9.52, 2.387], [10.443, 5.176, 5.626], [1.039, 0.172, 0.312], [9.545, 0.107, 6.364], [7.236, 1.186, 4.772], [5.897, 9.469, 3.142], [1.678, 1.181, 5.996], [7.041, 4.921, 9.058], [5.596, 7.712, 8.281], [7.366, 6.602, 6.449], [2.216, 2.404, 9.986], [8.055, 5.775, 3.625], [3.068, 9.047, 6.694], [3.917, 2.743, 7.491], [4.38, 3.245, 1.147], [4.079, 0.688, 4.362], [8.569, 8.16, 2.301], [10.083, 8.213, 10.549], [8.923, 3.115, 3.705], [0.71, 6.749, 8.557], [1.004, 9.953, 8.447]], "O": [[10.175, 4.669, 0.628], [7.537, 4.152, 2.864], [3.919, 2.207, 10.495], [8.558, 2.739, 0.428], [6.67, 0.256, 10.466], [6.713, 10.117, 4.509], [6.073, 2.939, 0.991], [5.522, 7.947, 10.187], [7.768, 3.505, 8.309], [5.422, 4.155, 8.97], [1.679, 8.192, 8.098], [1.847, 0.629, 9.48], [0.514, 2.915, 9.303], [4.237, 8.944, 8.089], [9.818, 7.391, 8.949], [8.726, 5.449, 6.482], [4.959, 1.411, 7.824], [1.447, 5.652, 2.176], [2.987, 3.845, 8.811], [9.931, 10.015, 7.938], [7.103, 5.306, 0.066], [1.838, 9.044, 3.656], [6.934, 9.062, 8.429], [0.783, 9.252, 10.24], [8.168, 1.457, 3.302], [6.835, 6.377, 8.153], [3.937, 6.309, 8.714], [0.16, 7.02, 5.478], [5.235, 7.884, 3.407], [10.507, 2.462, 3.149], [10.291, 1.062, 0.541], [5.478, 1.678, 4.788], [7.784, 3.003, 5.242], [9.949, 9.57, 5.117], [1.848, 10.363, 6.926], [8.775, 7.516, 4.015], [1.257, 6.498, 10.273], [9.536, 4.844, 4.087], [4.418, 10.44, 2.876], [7.567, 6.678, 2.172], [0.006, 1.156, 5.612], [4.122, 5.007, 0.44], [3.258, 7.526, 5.772], [1.472, 4.88, 4.961], [3.944, 3.306, 2.81], [4.497, 3.902, 6.352], [4.041, 10.136, 5.632], [6.929, 9.122, 1.696], [4.046, 5.683, 4.364], [7.894, 0.642, 6.408], [8.575, 9.025, 10.282], [6.681, 5.913, 4.866], [2.444, 1.387, 4.42], [3.425, 8.157, 1.378], [1.907, 0.069, 1.759], [10.23, 3.534, 6.55], [1.002, 5.347, 7.587], [1.538, 2.884, 0.883], [8.555, 8.026, 6.594], [2.162, 2.538, 7.006], [5.842, 7.72, 6.392], [10.111, 7.223, 1.306], [9.522, 9.643, 2.236]], "Si": [[4.091, 4.877, 9.496], [0.43, 5.904, 0.952], [9.594, 8.037, 5.31]], "Y": [[3.1, 8.094, 9.937], [1.992, 6.932, 3.891], [5.555, 6.801, 1.393], [5.893, 10.261, 6.75], [5.482, 3.868, 4.38], [1.717, 3.493, 3.067], [0.269, 0.171, 3.441], [8.304, 0.619, 1.276], [6.135, 2.059, 9.579], [3.003, 5.424, 6.457]]}}, "structure_relaxed_by_dft": {"cubic_cell_side_angstrom": 10.689, "positions_angstrom": {"Al": [[5.05, 7.075, 4.924], [8.5, 3.69, 6.736], [7.496, 3.947, 1.11], [8.719, 8.705, 8.35], [0.812, 3.566, 7.75], [10.396, 2.906, 0.275], [6.806, 9.232, 10.37], [2.965, 9.531, 2.391], [10.453, 5.187, 5.621], [1.041, 0.183, 0.309], [9.556, 0.112, 6.374], [7.236, 1.186, 4.783], [5.907, 9.475, 3.146], [1.683, 1.185, 6.009], [7.048, 4.919, 9.065], [5.594, 7.705, 8.297], [7.374, 6.61, 6.457], [2.212, 2.417, 9.985], [8.062, 5.783, 3.628], [3.067, 9.051, 6.711], [3.927, 2.749, 7.504], [4.366, 3.236, 1.152], [4.086, 0.68, 4.376], [8.577, 8.164, 2.301], [10.098, 8.241, 10.565], [8.921, 3.116, 3.709], [0.72, 6.764, 8.565], [1.009, 9.968, 8.457]], "O": [[10.205, 4.67, 0.628], [7.53, 4.164, 2.871], [3.918, 2.217, 10.489], [8.564, 2.747, 0.441], [6.669, 0.252, 10.481], [6.716, 10.127, 4.518], [6.062, 2.938, 1.001], [5.537, 7.947, 10.207], [7.78, 3.509, 8.313], [5.426, 4.158, 8.968], [1.691, 8.208, 8.1], [1.84, 0.646, 9.482], [0.51, 2.929, 9.304], [4.245, 8.953, 8.104], [9.842, 7.413, 8.959], [8.736, 5.457, 6.482], [4.975, 1.416, 7.832], [1.455, 5.664, 2.179], [2.985, 3.86, 8.82], [9.943, 10.023, 7.945], [7.09, 5.292, 0.065], [1.845, 9.052, 3.666], [6.946, 9.058, 8.445], [0.793, 9.27, 10.247], [8.153, 1.466, 3.304], [6.841, 6.375, 8.159], [3.959, 6.325, 8.721], [0.156, 7.03, 5.478], [5.241, 7.89, 3.408], [10.504, 2.452, 3.156], [10.295, 1.064, 0.519], [5.48, 1.681, 4.794], [7.799, 3.002, 5.251], [9.958, 9.585, 5.123], [1.856, 10.38, 6.938], [8.782, 7.526, 4.015], [1.273, 6.507, 10.28], [9.542, 4.848, 4.084], [4.422, 10.443, 2.89], [7.575, 6.681, 2.17], [0.009, 1.166, 5.635], [4.124, 5.006, 0.44], [3.263, 7.534, 5.777], [1.474, 4.89, 4.962], [3.934, 3.316, 2.818], [4.5, 3.907, 6.356], [4.051, 10.138, 5.645], [6.945, 9.134, 1.703], [4.064, 5.689, 4.365], [7.901, 0.639, 6.416], [8.582, 9.036, 10.293], [6.693, 5.926, 4.872], [2.449, 1.374, 4.431], [3.429, 8.17, 1.378], [1.905, 0.061, 1.758], [10.249, 3.553, 6.551], [1.016, 5.361, 7.597], [1.536, 2.867, 0.883], [8.559, 8.035, 6.603], [2.168, 2.544, 7.017], [5.84, 7.714, 6.406], [10.131, 7.232, 1.298], [9.546, 9.646, 2.225]], "Si": [[4.097, 4.885, 9.504], [0.443, 5.915, 0.946], [9.599, 8.049, 5.314]], "Y": [[3.111, 8.112, 9.952], [2.011, 6.939, 3.892], [5.554, 6.793, 1.404], [5.899, 10.267, 6.771], [5.481, 3.87, 4.383], [1.7, 3.497, 3.066], [0.278, 0.165, 3.45], [8.312, 0.62, 1.276], [6.133, 2.057, 9.6], [3.011, 5.434, 6.458]]}}, "run_times": ["melt and quench on the learned potential PET-MAD-S 1.6 (with VASP's single points, to correct its pressure), 6 runs (99 to 104 atoms): 4,656 to 5,374 s each on 4 vCPUs (AMD EPYC).", "r²SCAN+rVV10 relaxation in VASP, 6 runs (99 to 104 atoms): 205 to 438 s each on 16 vCPUs (AMD EPYC).", "r²SCAN response to a field in VASP, 4 runs (99 to 104 atoms): 743 to 1,232 s each on 16 vCPUs (AMD EPYC, Intel Xeon).", "r²SCAN+rVV10 force constants in VASP, 4 runs (99 to 104 atoms): 530 to 794 s each on 16 vCPUs (AMD EPYC).", "r²SCAN+rVV10 elastic constants in VASP, 6 runs (99 to 104 atoms): 713 to 954 s each on 16 vCPUs (AMD EPYC, Intel Xeon).", "HSE06 levels in VASP, 4 runs (99 to 104 atoms): 152 to 205 s each on 16 vCPUs (AMD EPYC, Intel Xeon).", "r²SCAN optical spectrum in VASP, 4 runs (99 to 104 atoms): 536 to 1,183 s each on 16 vCPUs (AMD EPYC)."]}